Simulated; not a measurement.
{"formula": "Rb2Cu2SeS", "space_group": "Amm2", "property": "band gap", "method": {"name": "HSE06, without phonons or spin–orbit coupling, but for the values that name the coupling", "program": "dft", "known_error": "In our tests on 80 compounds of Cu or Ag, HSE06 missed the measured gap by 0.35 eV on average, and was usually too narrow."}, "notes": ["Coordinates of k are in the reciprocal axes of the conventional cell."], "structure": {"cell": {"a": 4.972, "b": 5.009, "c": 14.7}, "sites": [["Rb", "2a", 0, 0, 0], ["Rb", "2b", 0.5, 0, 0.2944], ["Cu", "4c", 0.2512, 0, 0.6401], ["Se", "2a", 0, 0, 0.7688], ["S", "2b", 0.5, 0, 0.5209]], "relaxed_in": "r²SCAN+rVV10", "starting_structure": "a calculated one from the Open Quantum Materials Database"}, "values": {"band_gap_eV": 2.63, "gap_type": "indirect, but nearly direct", "valence_top_at": "zone-boundary point k = (0, 0, 1)", "conduction_bottom_at": "Γ", "least_direct_gap_eV": 2.65, "least_direct_gap_at": "Γ", "band_gap_with_spin_orbit_eV": 2.62}, "ground_state": {"method": "r²SCAN+rVV10", "program": "dft", "energy_above_hull_meV_per_atom": 2, "band_gap_eV": 1.73, "magnetic_order": "none"}, "notes_on_the_results": {"notes": ["The gap with spin–orbit coupling is HSE06's, less the 0.01 eV that the coupling takes from the gap in r²SCAN on this structure."]}, "run_times": {"this_property": ["HSE06 single point with band energies (6 atoms, 75 k-points, bands at 2 k-points): 16 s on 16 vCPUs (AMD EPYC).", "r²SCAN single point, 2 runs (6 atoms): 9 s (75 k-points) and 15 s (216 k-points) on 4 vCPUs (AMD EPYC).", "r²SCAN single point with band energies, 2 runs (6 atoms, 75 k-points): 8 s (bands at 15 k-points) and 19 s (bands at 83 k-points) on 4 vCPUs (AMD EPYC).", "r²SCAN+SOC single point with band energies (6 atoms, 75 k-points, with a search for the band edges over many further k-points): 24 s on 16 vCPUs (AMD EPYC).", "Together these used 14 vCPU-minutes.", "Of these, the runs added for a study of the band edges with spin–orbit coupling (methods run: r²SCAN, r²SCAN+SOC) used 9.8 vCPU-minutes.", "A calculation may also rest on runs that weren't added for it."]}}